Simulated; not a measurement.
{"formula": "LiCo6P4", "space_group": "P-6m2", "property": "electric field gradients and quadrupole couplings", "method": {"name": "r²SCAN", "program": "dft", "known_error": "In our tests on 74 crystals, none a known magnet or with a U, 83 quadrupole couplings lay typically 10% from the measured ones, but small ones can be far off, and in four salts with nearly degenerate d orbitals Fe's Mössbauer splittings were mostly 1.6 to 3 times too large."}, "notes": ["The gradients are for atoms at rest. Vzz is the tensor's principal value of largest size. A coupling is the size of eQVzz/h, for the isotope's tabulated quadrupole moment Q (Stone, IAEA, INDC(NDS)-0833, 2021). A site's number counts its element's sites in the structure's order.", "The remaining notes are on the crystal's structure and ground state.", "r²SCAN can give a metal moments that are too large, or that the real one lacks, and can choose the wrong order."], "caution": "Some of these results are doubtful; see the notes after them.", "values": {"sites": {"Li": {"Vzz_1e21_V_per_m2": -0.03}, "Co1": {"Vzz_1e21_V_per_m2": 2.53, "asymmetry": 0.44, "Vzz_axis": "at right angles to c", "isotope": "59Co", "quadrupole_coupling_size_MHz": 25.7, "highest_NQR_line_MHz": 5.39}, "Co2": {"Vzz_1e21_V_per_m2": -2.46, "asymmetry": 0.41, "Vzz_axis": "at right angles to c", "isotope": "59Co", "quadrupole_coupling_size_MHz": 25.0, "highest_NQR_line_MHz": 5.26}, "P1": {"Vzz_1e21_V_per_m2": -1.22, "asymmetry": 0.03}, "P2": {"Vzz_1e21_V_per_m2": -4.2, "asymmetry": 0.53}}}, "structure": {"cell": {"a": 6.481, "c": 3.316}, "sites": [["Li", "1a", 0, 0, 0], ["Co", "3j", 0.5359, 0.4641, 0], ["Co", "3k", 0.2006, 0.7994, 0.5], ["P", "1c", "1/3", "2/3", 0], ["P", "3k", 0.8183, 0.1817, 0.5]], "relaxed_in": "r²SCAN", "starting_structure": "a calculated one from the Materials Project"}, "ground_state": {"method": "r²SCAN", "program": "dft", "energy_above_hull_meV_per_atom": 0, "magnetic_order": "antiferromagnetic"}, "notes_on_the_results": {"notes": ["By Löwdin's projections, Co1's d orbitals hold 7.97 electrons, and dxy + dx²−y² − (dxz + dyz)/2 − dz² is +0.07, with z along the axis of Vzz; Co2's d orbitals hold 8.06 electrons, and dxy + dx²−y² − (dxz + dyz)/2 − dz² is 0.00, with z along the axis of Vzz. These counts move charge from anions to cations, so they compare only between sites with like neighbours, and to about 0.03 electron. A positive imbalance makes Vzz more positive, but uneven p orbitals, which aren't counted, often outweigh it.", "At Li, P1 and P2, a coarser mesh of k-points may change the gradient by up to a quarter, or by 0.04 × 10²¹ V/m² where it is small.", "At Li the asymmetry comes out as 0.02, and 7Li's coupling and highest NQR line as 0.029 and 0.015 MHz. Only Vzz is given as a value, and it shows only that the gradient is near zero, since in a metal so small a one may be mostly the k-mesh's noise.", "The gradients are those of the magnetic state, whose order, uneven filling of the orbitals or slight distortion can give a site a gradient or an asymmetry that the structure's symmetry forbids. Where it makes a site's atoms differ, the largest is given. Vzz runs from +2.32 to +2.53 at Co1. An NQR line leaves out the hyperfine field of that order, which would split it."]}, "run_times": {"this_property": ["r²SCAN single point with electric field gradients, 2 runs (22 atoms, spin-polarised): 1.9 min (784 k-points) and 2.0 min (432 k-points) on 16 vCPUs (AMD EPYC).", "r²SCAN single point (22 atoms, 512 k-points, spin-polarised): 2.1 min on 16 vCPUs (AMD EPYC).", "Together these used 96 vCPU-minutes."]}}